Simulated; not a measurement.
{"formula": "GeSb2Te4", "space_group": "R-3m", "property": "pair of antisites", "of": {"defect": "Ge and Sb on each other's sites", "charge": 0}, "method": {"name": "r²SCAN+rVV10 supercell, relaxed in a fixed cell", "program": "dft", "known_error": "It wasn't checked against measurement; in seven tests a larger cell changed it by up to 0.34 eV, and may change it by more where the two atoms aren't neighbours or leave their sites."}, "notes": ["Two nearby atoms of unlike elements, from among Ge, Sb and Te, were exchanged in a supercell of 63 atoms that repeats every 12.8 Å, and all atoms were relaxed in the fixed cell.", "Only the neutral defect was calculated, though in a crystal with a gap a charged one may cost less.", "An element's sites are numbered in the order in which the structure lists them.", "The values leave out spin–orbit coupling.", "The remaining notes are on the crystal's structure and ground state.", "Without spin–orbit coupling, a narrow gap in r²SCAN+rVV10 of a compound of Sb, Te, Hg or Tl can be too wide as well as too narrow.", "With spin–orbit coupling a gap in r²SCAN+rVV10 is usually too narrow, so it needn't be nearer the real one than the gap without."], "values": {"energy_to_exchange_two_nearby_atoms_eV": 0.09}, "structure": {"cell": {"a": 4.26, "c": 41.376}, "sites": [["Ge", "3a", 0, 0, 0], ["Sb", "6c", 0, 0, 0.4224], ["Te", "6c", 0, 0, 0.1302], ["Te", "6c", 0, 0, 0.2928]], "relaxed_in": "r²SCAN+rVV10", "starting_structure": "a calculated one from the Alexandria database"}, "ground_state": {"method": "r²SCAN+rVV10", "program": "dft", "energy_above_hull_meV_per_atom": 8, "magnetic_order": "none"}, "notes_on_the_results": {"notes": ["The cheapest pair is Ge–Sb (4.43 Å), whose exchange takes 0.09 eV.", "The mean distance to the atoms that were nearest to each site goes from 2.98 to 3.05 Å with Sb on Ge's site and from 3.08 to 3.03 Å with Ge on Sb's site.", "The crystal's gap in r²SCAN+rVV10 is 0.33 eV, and the swap leaves no level deep in it, and no free electrons or holes.", "A learned potential (PET-OMat) gave DFT its first guesses, and found no other low minimum by pushing the atoms around this pair, leaving aside any in which it goes back. Also relaxed: Sb–Te1 (2.99 Å), 0.85 eV higher. Further pairs were relaxed only with that potential, which puts Sb–Te2 (3.17 Å), Ge–Te2 (2.98 Å) and Ge–Te1 (5.39 Å) higher, though it can misrank them."]}, "run_times": {"this_property": ["The learned potential PET-OMat, relaxations of a supercell with an antisite pair (63 atoms, 5 defect positions): 27 s on 16 vCPUs (AMD EPYC).", "r²SCAN+rVV10 relaxation in a fixed cell, 3 runs (63 atoms, 6 k-points): from 6.2 min (6 steps) to 17 min (12 steps) on 16 vCPUs (AMD EPYC), summing to 31 min.", "r²SCAN+rVV10 single point, 5 runs (63 atoms): from 4.0 min (3×3×3 k-mesh) to 10 min (6 k-points, spin-polarised) on 16 vCPUs, summing to 33 min.", "r²SCAN+rVV10 single point, 2 runs (7 atoms): 11 s (243 k-points) and 12 s (54 k-points) on 4 vCPUs (AMD EPYC).", "Together these used 17 vCPU-hours.", "Its runs, timed or not, include those on the perfect crystal."]}}